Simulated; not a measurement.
{"material": "amorphous Ga₀.₈Al₀.₂O₀.₉₁N₀.₃₉ on 4H-SiC", "family": "amorphous insulators on GaN and silicon carbide", "design": {"channel": "4H-SiC", "host": "Ga", "guest": "Al", "share": 0.2, "nitrogen": 0.3}, "what": "one periodic stack of amorphous Ga₀.₈Al₀.₂O₀.₉₁N₀.₃₉ and 4H-SiC(0001), with two interfaces", "formula": "Al11Ga44C120H24N25O57Si120", "method": "Quenched from the melt with the learned potential PET-MAD, and partly relaxed in r²SCAN with the channel's inner planes held. The barriers use this stack's line-up, HSE06 edges for the channel, and dielectric-dependent PBE0 edges for the vibrating glass. The channel is two mirrored halves, whose backs are capped with hydrogen and face each other across a gap.", "check_against_measurements": {"summary": "Barriers for holes were compared with 18 photoemission values from three groups, mostly of simple oxides on GaN. A change of insulator within one group's values was 0.63 eV off, against 1.03 eV for predicting no change, but among the metal oxides alone it was hardly better than predicting no change. Barriers for electrons failed the same check (1.6 eV off, no better than no change), and oxynitrides, the interface's own dipole and the other properties are unchecked.", "properties": {"barrier for holes": {"bar": "missed, with an error in a change of 0.63 eV, where 0.5 was allowed and predicting no change gives 1.03", "least_change_taken_as_resolved": "0.65 eV"}}, "failed": {"barrier for electrons": "an error in a change of 1.63 eV, against a bar of 0.50 and 1.60 for predicting no change"}}, "known_limit": "Against 12 measured cases on GaN and SiC, ten of this method's conduction edges were within about 0.8 eV, as often high as low. MgO's was about 3 eV too low, and that of an oxide of Al and Ti 1.5 eV too high. So a change in the barrier for electrons between insulators was no better than predicting none.", "caveats": ["By our own rule, a cell is partly crystallised if its cations' strongest Bragg peak is over half a perfect crystal's. Glassy ones have 0.15 to 0.4 of it, and some lie between.", "The hybrid's gaps of these glasses can miss those of real films by about 2 eV either way. Silica's is 9.9 eV against a measured 8.9 (Afanas'ev and Stesmans, 2000), and MgO's barriers on GaN are 2.3 eV for holes and 0.1 for electrons, against a measured 1.2 and 2.8 (Supardan and colleagues, 2019)."], "quench_ps": 13.8, "partly_crystallised": false, "strongest_bragg_peak_of_the_cations": 0.17, "barriers_ev": {"electrons": -0.314, "holes": 1.084}, "r2scan_gap_at_one_k_point_ev": 2.094, "largest_force_left_ev_angstrom": 0.114, "structure_from_learned_potential": {"lattice_angstrom": [[9.228, 5.328, 0.0], [-9.228, 5.328, 0.0], [0.0, 0.0, 47.361]], "sites_fractional": [["Si", 0.0027, 0.5013, 0.5794], ["Si", 0.1682, 0.8358, 0.5793], ["Si", 0.0052, 0.0023, 0.5773], ["Si", 0.1699, 0.34, 0.5779], ["Si", 0.3351, 0.6729, 0.5779], ["Si", 0.3402, 0.174, 0.579], ["Si", 0.5038, 0.5019, 0.5807], ["Si", 0.6689, 0.8362, 0.5797], ["Si", 0.5048, 0.0032, 0.5764], ["Si", 0.671, 0.3376, 0.579], ["Si", 0.8421, 0.6735, 0.5806], ["Si", 0.8369, 0.1699, 0.5769], ["C", 0.1668, 0.6689, 0.5654], ["C", 0.3353, 0.0028, 0.566], ["C", 0.1725, 0.1734, 0.5655], ["C", 0.338, 0.5054, 0.5662], ["C", 0.503, 0.8356, 0.5649], ["C", 0.5052, 0.3384, 0.5654], ["C", 0.6707, 0.6694, 0.5675], ["C", 0.8351, 0.0007, 0.5651], ["C", 0.6698, 0.1708, 0.5646], ["C", 0.8374, 0.5035, 0.5666], ["C", 0.0047, 0.8359, 0.5649], ["C", 0.003, 0.337, 0.5648], ["Si", 0.166, 0.6668, 0.5255], ["Si", 0.333, 0.0004, 0.5256], ["Si", 0.168, 0.1681, 0.5255], ["Si", 0.3343, 0.5008, 0.5258], ["Si", 0.5006, 0.8334, 0.5252], ["Si", 0.501, 0.3345, 0.5257], ["Si", 0.6674, 0.667, 0.5265], ["Si", 0.8331, 0.9995, 0.5254], ["Si", 0.667, 0.1676, 0.525], ["Si", 0.834, 0.5007, 0.5261], ["Si", 0.0006, 0.8332, 0.5255], ["Si", 0.0005, 0.3342, 0.5252], ["C", 0.1667, 0.5, 0.5123], ["C", 0.3333, 0.8333, 0.5123], ["C", 0.1667, 1.0, 0.5123], ["C", 0.3333, 0.3333, 0.5123], ["C", 0.5, 0.6667, 0.5123], ["C", 0.5, 0.1667, 0.5123], ["C", 0.6667, 0.5, 0.5123], ["C", 0.8333, 0.8333, 0.5123], ["C", 0.6667, 1.0, 0.5123], ["C", 0.8333, 0.3333, 0.5123], ["C", 0.0, 0.6667, 0.5123], ["C", 0.0, 0.1667, 0.5123], ["Si", 0.1667, 0.5, 0.4723], ["Si", 0.3333, 0.8333, 0.4723], ["Si", 0.1667, 1.0, 0.4723], ["Si", 0.3333, 0.3333, 0.4723], ["Si", 0.5, 0.6667, 0.4723], ["Si", 0.5, 0.1667, 0.4723], ["Si", 0.6667, 0.5, 0.4723], ["Si", 0.8333, 0.8333, 0.4723], ["Si", 0.6667, 1.0, 0.4723], ["Si", 0.8333, 0.3333, 0.4723], ["Si", 0.0, 0.6667, 0.4723], ["Si", 0.0, 0.1667, 0.4723], ["C", 0.1667, 0.6667, 0.459], ["C", 0.3333, 0.0, 0.459], ["C", 0.1667, 0.1667, 0.459], ["C", 0.3333, 0.5, 0.459], ["C", 0.5, 0.8333, 0.459], ["C", 0.5, 0.3333, 0.459], ["C", 0.6667, 0.6667, 0.459], ["C", 0.8333, 0.0, 0.459], ["C", 0.6667, 0.1667, 0.459], ["C", 0.8333, 0.5, 0.459], ["C", 0.0, 0.8333, 0.459], ["C", 0.0, 0.3333, 0.459], ["Si", 0.1667, 0.6667, 0.4191], ["Si", 0.3333, 0.0, 0.4191], ["Si", 0.1667, 0.1667, 0.4191], ["Si", 0.3333, 0.5, 0.4191], ["Si", 0.5, 0.8333, 0.4191], ["Si", 0.5, 0.3333, 0.4191], ["Si", 0.6667, 0.6667, 0.4191], ["Si", 0.8333, 0.0, 0.4191], ["Si", 0.6667, 0.1667, 0.4191], ["Si", 0.8333, 0.5, 0.4191], ["Si", 0.0, 0.8333, 0.4191], ["Si", 0.0, 0.3333, 0.4191], ["C", 1.0, 0.5, 0.406], ["C", 0.1667, 0.8333, 0.406], ["C", 0.0, 0.0, 0.406], ["C", 0.1667, 0.3333, 0.406], ["C", 0.3333, 0.6667, 0.406], ["C", 0.3333, 0.1667, 0.406], ["C", 0.5, 0.5, 0.406], ["C", 0.6667, 0.8333, 0.406], ["C", 0.5, 1.0, 0.406], ["C", 0.6667, 0.3333, 0.406], ["C", 0.8333, 0.6667, 0.406], ["C", 0.8333, 0.1667, 0.406], ["Si", 1.0, 0.5, 0.366], ["Si", 0.1667, 0.8333, 0.366], ["Si", 0.0, 0.0, 0.366], ["Si", 0.1667, 0.3333, 0.366], ["Si", 0.3333, 0.6667, 0.366], ["Si", 0.3333, 0.1667, 0.366], ["Si", 0.5, 0.5, 0.366], ["Si", 0.6667, 0.8333, 0.366], ["Si", 0.5, 1.0, 0.366], ["Si", 0.6667, 0.3333, 0.366], ["Si", 0.8333, 0.6667, 0.366], ["Si", 0.8333, 0.1667, 0.366], ["C", 0.1667, 0.6667, 0.3527], ["C", 0.3333, 0.0, 0.3527], ["C", 0.1667, 0.1667, 0.3527], ["C", 0.3333, 0.5, 0.3527], ["C", 0.5, 0.8333, 0.3527], ["C", 0.5, 0.3333, 0.3527], ["C", 0.6667, 0.6667, 0.3527], ["C", 0.8333, 0.0, 0.3527], ["C", 0.6667, 0.1667, 0.3527], ["C", 0.8333, 0.5, 0.3527], ["C", 0.0, 0.8333, 0.3527], ["C", 0.0, 0.3333, 0.3527], ["H", 0.1667, 0.6667, 0.3301], ["H", 0.3333, 0.0, 0.3301], ["H", 0.1667, 0.1667, 0.3301], ["H", 0.3333, 0.5, 0.3301], ["H", 0.5, 0.8333, 0.3301], ["H", 0.5, 0.3333, 0.3301], ["H", 0.6667, 0.6667, 0.3301], ["H", 0.8333, 0.0, 0.3301], ["H", 0.6667, 0.1667, 0.3301], ["H", 0.8333, 0.5, 0.3301], ["H", 0.0, 0.8333, 0.3301], ["H", 0.0, 0.3333, 0.3301], ["Si", 0.9962, 0.5022, 0.0006], ["Si", 0.1646, 0.8345, 0.0004], ["Si", 0.9985, 0.0005, 0.0004], ["Si", 0.1626, 0.3363, 0.0004], ["Si", 0.3315, 0.6699, 0.9999], ["Si", 0.3295, 0.1676, 0.9994], ["Si", 0.4964, 0.5019, 0.0003], ["Si", 0.6644, 0.8376, 0.9997], ["Si", 0.4982, 0.0015, 0.0011], ["Si", 0.6647, 0.3353, 0.9994], ["Si", 0.8302, 0.668, 0.9988], ["Si", 0.832, 0.1685, 0.0014], ["C", 0.1648, 0.6692, 0.0131], ["C", 0.3312, 0.002, 0.0129], ["C", 0.1646, 0.1686, 0.0128], ["C", 0.3304, 0.5017, 0.0134], ["C", 0.4978, 0.8357, 0.0137], ["C", 0.4964, 0.3337, 0.0128], ["C", 0.6641, 0.6688, 0.0128], ["C", 0.8331, 0.0021, 0.0133], ["C", 0.6651, 0.1683, 0.0133], ["C", 0.8297, 0.5019, 0.0131], ["C", 0.9982, 0.8338, 0.0131], ["C", 0.9973, 0.3348, 0.014], ["Si", 0.1664, 0.6672, 0.0531], ["Si", 0.333, 0.0004, 0.0532], ["Si", 0.1666, 0.1672, 0.0531], ["Si", 0.333, 0.5003, 0.0532], ["Si", 0.4997, 0.8335, 0.0533], ["Si", 0.4994, 0.3335, 0.053], ["Si", 0.6663, 0.6669, 0.0528], ["Si", 0.8334, 0.0002, 0.0533], ["Si", 0.6665, 0.1671, 0.0533], ["Si", 0.8324, 0.5004, 0.0529], ["Si", 0.9994, 0.8329, 0.0531], ["Si", 0.9996, 0.3335, 0.0535], ["C", 0.1667, 0.5, 0.0663], ["C", 0.3333, 0.8333, 0.0663], ["C", 0.1667, 1.0, 0.0663], ["C", 0.3333, 0.3333, 0.0663], ["C", 0.5, 0.6667, 0.0663], ["C", 0.5, 0.1667, 0.0663], ["C", 0.6667, 0.5, 0.0663], ["C", 0.8333, 0.8333, 0.0663], ["C", 0.6667, 1.0, 0.0663], ["C", 0.8333, 0.3333, 0.0663], ["C", 0.0, 0.6667, 0.0663], ["C", 0.0, 0.1667, 0.0663], ["Si", 0.1667, 0.5, 0.1063], ["Si", 0.3333, 0.8333, 0.1063], ["Si", 0.1667, 1.0, 0.1063], ["Si", 0.3333, 0.3333, 0.1063], ["Si", 0.5, 0.6667, 0.1063], ["Si", 0.5, 0.1667, 0.1063], ["Si", 0.6667, 0.5, 0.1063], ["Si", 0.8333, 0.8333, 0.1063], ["Si", 0.6667, 1.0, 0.1063], ["Si", 0.8333, 0.3333, 0.1063], ["Si", 0.0, 0.6667, 0.1063], ["Si", 0.0, 0.1667, 0.1063], ["C", 0.1667, 0.6667, 0.1196], ["C", 0.3333, 0.0, 0.1196], ["C", 0.1667, 0.1667, 0.1196], ["C", 0.3333, 0.5, 0.1196], ["C", 0.5, 0.8333, 0.1196], ["C", 0.5, 0.3333, 0.1196], ["C", 0.6667, 0.6667, 0.1196], ["C", 0.8333, 0.0, 0.1196], ["C", 0.6667, 0.1667, 0.1196], ["C", 0.8333, 0.5, 0.1196], ["C", 0.0, 0.8333, 0.1196], ["C", 0.0, 0.3333, 0.1196], ["Si", 0.1667, 0.6667, 0.1595], ["Si", 0.3333, 0.0, 0.1595], ["Si", 0.1667, 0.1667, 0.1595], ["Si", 0.3333, 0.5, 0.1595], ["Si", 0.5, 0.8333, 0.1595], ["Si", 0.5, 0.3333, 0.1595], ["Si", 0.6667, 0.6667, 0.1595], ["Si", 0.8333, 0.0, 0.1595], ["Si", 0.6667, 0.1667, 0.1595], ["Si", 0.8333, 0.5, 0.1595], ["Si", 0.0, 0.8333, 0.1595], ["Si", 0.0, 0.3333, 0.1595], ["C", 1.0, 0.5, 0.1727], ["C", 0.1667, 0.8333, 0.1727], ["C", 0.0, 0.0, 0.1727], ["C", 0.1667, 0.3333, 0.1727], ["C", 0.3333, 0.6667, 0.1727], ["C", 0.3333, 0.1667, 0.1727], ["C", 0.5, 0.5, 0.1727], ["C", 0.6667, 0.8333, 0.1727], ["C", 0.5, 1.0, 0.1727], ["C", 0.6667, 0.3333, 0.1727], ["C", 0.8333, 0.6667, 0.1727], ["C", 0.8333, 0.1667, 0.1727], ["Si", 1.0, 0.5, 0.2127], ["Si", 0.1667, 0.8333, 0.2127], ["Si", 0.0, 0.0, 0.2127], ["Si", 0.1667, 0.3333, 0.2127], ["Si", 0.3333, 0.6667, 0.2127], ["Si", 0.3333, 0.1667, 0.2127], ["Si", 0.5, 0.5, 0.2127], ["Si", 0.6667, 0.8333, 0.2127], ["Si", 0.5, 1.0, 0.2127], ["Si", 0.6667, 0.3333, 0.2127], ["Si", 0.8333, 0.6667, 0.2127], ["Si", 0.8333, 0.1667, 0.2127], ["C", 0.1667, 0.6667, 0.226], ["C", 0.3333, 0.0, 0.226], ["C", 0.1667, 0.1667, 0.226], ["C", 0.3333, 0.5, 0.226], ["C", 0.5, 0.8333, 0.226], ["C", 0.5, 0.3333, 0.226], ["C", 0.6667, 0.6667, 0.226], ["C", 0.8333, 0.0, 0.226], ["C", 0.6667, 0.1667, 0.226], ["C", 0.8333, 0.5, 0.226], ["C", 0.0, 0.8333, 0.226], ["C", 0.0, 0.3333, 0.226], ["H", 0.1667, 0.6667, 0.2486], ["H", 0.3333, 0.0, 0.2486], ["H", 0.1667, 0.1667, 0.2486], ["H", 0.3333, 0.5, 0.2486], ["H", 0.5, 0.8333, 0.2486], ["H", 0.5, 0.3333, 0.2486], ["H", 0.6667, 0.6667, 0.2486], ["H", 0.8333, 0.0, 0.2486], ["H", 0.6667, 0.1667, 0.2486], ["H", 0.8333, 0.5, 0.2486], ["H", 0.0, 0.8333, 0.2486], ["H", 0.0, 0.3333, 0.2486], ["N", 0.9219, 0.747, 0.8086], ["N", 0.2256, 0.0445, 0.8077], ["Ga", 0.6669, 0.0021, 0.9465], ["N", 0.1374, 0.4743, 0.7724], ["Ga", 0.9925, 0.8267, 0.9466], ["Al", 0.1341, 0.3673, 0.8972], ["O", 0.7656, 0.4578, 0.8837], ["O", 0.1643, 0.349, 0.6134], ["N", 0.4728, 0.8066, 0.8713], ["O", 0.3087, 0.5127, 0.9096], ["Al", 0.2307, 0.0558, 0.6726], ["Ga", 0.9037, 0.82, 0.7728], ["Ga", 0.0066, 0.7102, 0.7224], ["O", 0.3618, 0.1889, 0.6135], ["O", 0.6525, 0.3287, 0.9651], ["Ga", 0.5118, 0.169, 0.6308], ["O", 0.868, 0.9531, 0.7931], ["Ga", 0.1527, 0.1718, 0.9453], ["Ga", 0.0869, 0.2585, 0.6848], ["Ga", 0.5531, 0.5296, 0.8255], ["N", 0.6091, 0.7292, 0.815], ["Ga", 0.4749, 0.6523, 0.8877], ["O", 0.666, 0.0636, 0.9124], ["Al", 0.2317, 0.6642, 0.7581], ["Ga", 0.8034, 0.0944, 0.7252], ["Ga", 0.1584, 0.8254, 0.8907], ["O", 0.8596, 0.5007, 0.7695], ["Ga", 0.598, 0.7564, 0.7724], ["N", 0.7093, 0.7312, 0.6722], ["O", 0.2986, 0.6171, 0.8287], ["O", 0.378, 0.4034, 0.8087], ["N", 0.0996, 0.2636, 0.8219], ["Ga", 0.3385, 0.997, 0.9459], ["Ga", 0.6646, 0.6847, 0.9492], ["O", 0.9902, 0.4888, 0.9668], ["O", 0.866, 0.5419, 0.6602], ["Ga", 0.1601, 0.6319, 0.8502], ["O", 0.1904, 0.6823, 0.6575], ["Ga", 0.1359, 0.3545, 0.7431], ["O", 0.2496, 0.1628, 0.8649], ["N", 0.2894, 0.1335, 0.711], ["O", 0.3295, 0.6662, 0.9657], ["O", 0.6596, 0.8485, 0.6145], ["Ga", 0.6758, 0.3175, 0.851], ["N", 0.201, 0.2086, 0.6588], ["O", 0.5418, 0.8873, 0.6571], ["Ga", 0.3871, 0.1596, 0.8868], ["Ga", 0.3746, 0.3835, 0.6443], ["Al", 0.9271, 0.3756, 0.7696], ["O", 0.3245, 0.6815, 0.6126], ["Ga", 0.4615, 0.1552, 0.7313], ["O", 0.0455, 0.8862, 0.9104], ["Ga", 0.3244, 0.5104, 0.9488], ["Ga", 0.5451, 0.0408, 0.6798], ["Al", 0.7068, 0.0238, 0.6338], ["O", 0.0132, 0.4965, 0.6147], ["Ga", 0.2335, 0.455, 0.8049], ["O", 0.3621, 0.5528, 0.6539], ["Ga", 0.8675, 0.373, 0.6461], ["N", 0.3839, 0.0298, 0.6595], ["N", 0.044, 0.3935, 0.6651], ["O", 0.8641, 0.6874, 0.6143], ["Al", 0.987, 0.6288, 0.7973], ["N", 0.9551, 0.0739, 0.7051], ["O", 0.8326, 0.1728, 0.9658], ["O", 0.4261, 0.032, 0.7612], ["O", 0.6399, 0.419, 0.8259], ["O", 0.9202, 0.2847, 0.7381], ["Ga", 0.5168, 0.9307, 0.7463], ["N", 0.5983, 0.0813, 0.717], ["O", 0.0188, 0.0048, 0.611], ["O", 0.832, 0.2951, 0.8576], ["N", 0.6646, 0.8468, 0.9639], ["O", 0.0998, 0.1801, 0.7597], ["O", 0.1727, 0.8322, 0.6148], ["O", 0.007, 0.5202, 0.8237], ["N", 0.8292, 0.679, 0.9626], ["O", 0.5305, 0.149, 0.8669], ["Ga", 0.149, 0.5541, 0.6913], ["N", 0.1514, 0.337, 0.9631], ["O", 0.0507, 0.8844, 0.6686], ["Ga", 0.0979, 0.0553, 0.7304], ["O", 0.5182, 0.5317, 0.8649], ["O", 0.8748, 0.2515, 0.7979], ["O", 0.5132, 0.0059, 0.6117], ["N", 0.1387, 0.6482, 0.723], ["N", 0.0105, 0.8629, 0.7406], ["O", 0.4898, 0.3288, 0.9098], ["N", 0.4266, 0.7382, 0.7576], ["Al", 0.9706, 0.3322, 0.8326], ["Ga", 0.7174, 0.5632, 0.6786], ["Ga", 0.4785, 0.7947, 0.8309], ["O", 0.9802, 0.3687, 0.9146], ["Ga", 0.8774, 0.9129, 0.6768], ["O", 0.4961, 0.002, 0.9657], ["O", 0.6299, 0.6575, 0.9109], ["O", 0.6717, 0.3293, 0.614], ["Ga", 0.3866, 0.3479, 0.7075], ["N", 0.0987, 0.1892, 0.9094], ["O", 0.8058, 0.5731, 0.715], ["Al", 0.7116, 0.5124, 0.7476], ["O", 0.867, 0.0454, 0.6521], ["O", 0.4704, 0.9375, 0.8127], ["N", 0.239, 0.4042, 0.7097], ["Ga", 0.3391, 0.8492, 0.6377], ["Ga", 0.0055, 0.7252, 0.641], ["Ga", 0.9812, 0.147, 0.792], ["N", 0.3246, 0.1629, 0.9612], ["Ga", 0.5572, 0.7128, 0.6491], ["Ga", 0.501, 0.3357, 0.9488], ["Ga", 0.083, 0.8992, 0.8301], ["Ga", 0.6289, 0.5038, 0.8919], ["Ga", 0.3274, 0.9542, 0.7955], ["O", 0.0121, 0.0017, 0.9651], ["O", 0.1674, 0.8473, 0.9647], ["O", 0.5023, 0.499, 0.6153], ["Ga", 0.2523, 0.2119, 0.8249], ["O", 0.7037, 0.6612, 0.763], ["O", 0.8389, 0.1699, 0.6112], ["O", 0.5136, 0.4074, 0.6754], ["O", 0.6934, 0.1787, 0.6541], ["O", 0.5385, 0.3607, 0.7366], ["Ga", 0.0444, 0.156, 0.6319], ["N", 0.3412, 0.9772, 0.9066], ["O", 0.1854, 0.8238, 0.8513], ["Ga", 0.8096, 0.8326, 0.8266], ["O", 0.7037, 0.9522, 0.7524], ["N", 0.9512, 0.924, 0.8542], ["O", 0.1691, 0.749, 0.7835], ["O", 0.0736, 0.6265, 0.8876], ["Al", 0.1879, 0.5264, 0.6356], ["Ga", 0.517, 0.9835, 0.8875], ["Al", 0.9771, 0.3383, 0.9504], ["O", 0.092, 0.4248, 0.8655], ["Ga", 0.0475, 0.0471, 0.8828], ["Al", 0.9274, 0.439, 0.8855], ["N", 0.493, 0.5027, 0.9628]]}, "structure_after_r2scan": {"lattice_angstrom": [[9.228, 5.328, 0.0], [-9.228, 5.328, 0.0], [0.0, 0.0, 47.361]], "sites_fractional": [["Si", 0.0027, 0.4985, 0.5793], ["Si", 0.1679, 0.8329, 0.5794], ["Si", 0.005, 0.9997, 0.5772], ["Si", 0.1696, 0.3367, 0.5778], ["Si", 0.3349, 0.6699, 0.5778], ["Si", 0.3408, 0.1718, 0.5793], ["Si", 0.5037, 0.5001, 0.5805], ["Si", 0.6688, 0.8336, 0.5793], ["Si", 0.5045, 0.0004, 0.5765], ["Si", 0.671, 0.3348, 0.5792], ["Si", 0.8413, 0.6707, 0.5803], ["Si", 0.8367, 0.1671, 0.5771], ["C", 0.1669, 0.6665, 0.5654], ["C", 0.3352, 0.0007, 0.5662], ["C", 0.1728, 0.1709, 0.5656], ["C", 0.3375, 0.5028, 0.5661], ["C", 0.5025, 0.8332, 0.5649], ["C", 0.5052, 0.3365, 0.5656], ["C", 0.6705, 0.6673, 0.5672], ["C", 0.8354, 0.999, 0.5651], ["C", 0.6698, 0.1683, 0.5647], ["C", 0.8371, 0.501, 0.5666], ["C", 0.0045, 0.8337, 0.5649], ["C", 0.0026, 0.3343, 0.5649], ["Si", 0.1659, 0.6664, 0.5256], ["Si", 0.333, 0.0, 0.5258], ["Si", 0.1682, 0.1678, 0.5256], ["Si", 0.3342, 0.5004, 0.5258], ["Si", 0.5004, 0.833, 0.5252], ["Si", 0.5011, 0.3342, 0.5258], ["Si", 0.6674, 0.6666, 0.5264], ["Si", 0.8331, 0.9992, 0.5254], ["Si", 0.6671, 0.1672, 0.5252], ["Si", 0.8339, 0.5002, 0.5262], ["Si", 0.0007, 0.8329, 0.5255], ["Si", 0.0004, 0.3337, 0.5253], ["C", 0.1667, 0.5, 0.5123], ["C", 0.3333, 0.8333, 0.5123], ["C", 0.1667, 1.0, 0.5123], ["C", 0.3333, 0.3333, 0.5123], ["C", 0.5, 0.6667, 0.5123], ["C", 0.5, 0.1667, 0.5123], ["C", 0.6667, 0.5, 0.5123], ["C", 0.8333, 0.8333, 0.5123], ["C", 0.6667, 1.0, 0.5123], ["C", 0.8333, 0.3333, 0.5123], ["C", 0.0, 0.6667, 0.5123], ["C", 0.0, 0.1667, 0.5123], ["Si", 0.1667, 0.5, 0.4723], ["Si", 0.3333, 0.8333, 0.4723], ["Si", 0.1667, 1.0, 0.4723], ["Si", 0.3333, 0.3333, 0.4723], ["Si", 0.5, 0.6667, 0.4723], ["Si", 0.5, 0.1667, 0.4723], ["Si", 0.6667, 0.5, 0.4723], ["Si", 0.8333, 0.8333, 0.4723], ["Si", 0.6667, 1.0, 0.4723], ["Si", 0.8333, 0.3333, 0.4723], ["Si", 0.0, 0.6667, 0.4723], ["Si", 0.0, 0.1667, 0.4723], ["C", 0.1667, 0.6667, 0.459], ["C", 0.3333, 0.0, 0.459], ["C", 0.1667, 0.1667, 0.459], ["C", 0.3333, 0.5, 0.459], ["C", 0.5, 0.8333, 0.459], ["C", 0.5, 0.3333, 0.459], ["C", 0.6667, 0.6667, 0.459], ["C", 0.8333, 0.0, 0.459], ["C", 0.6667, 0.1667, 0.459], ["C", 0.8333, 0.5, 0.459], ["C", 0.0, 0.8333, 0.459], ["C", 0.0, 0.3333, 0.459], ["Si", 0.1667, 0.6667, 0.4191], ["Si", 0.3333, 0.0, 0.4191], ["Si", 0.1667, 0.1667, 0.4191], ["Si", 0.3333, 0.5, 0.4191], ["Si", 0.5, 0.8333, 0.4191], ["Si", 0.5, 0.3333, 0.4191], ["Si", 0.6667, 0.6667, 0.4191], ["Si", 0.8333, 0.0, 0.4191], ["Si", 0.6667, 0.1667, 0.4191], ["Si", 0.8333, 0.5, 0.4191], ["Si", 0.0, 0.8333, 0.4191], ["Si", 0.0, 0.3333, 0.4191], ["C", 1.0, 0.5, 0.406], ["C", 0.1667, 0.8333, 0.406], ["C", 0.0, 0.0, 0.406], ["C", 0.1667, 0.3333, 0.406], ["C", 0.3333, 0.6667, 0.406], ["C", 0.3333, 0.1667, 0.406], ["C", 0.5, 0.5, 0.406], ["C", 0.6667, 0.8333, 0.406], ["C", 0.5, 1.0, 0.406], ["C", 0.6667, 0.3333, 0.406], ["C", 0.8333, 0.6667, 0.406], ["C", 0.8333, 0.1667, 0.406], ["Si", 1.0, 0.5, 0.366], ["Si", 0.1667, 0.8333, 0.366], ["Si", 0.0, 0.0, 0.366], ["Si", 0.1667, 0.3333, 0.366], ["Si", 0.3333, 0.6667, 0.366], ["Si", 0.3333, 0.1667, 0.366], ["Si", 0.5, 0.5, 0.366], ["Si", 0.6667, 0.8333, 0.366], ["Si", 0.5, 1.0, 0.366], ["Si", 0.6667, 0.3333, 0.366], ["Si", 0.8333, 0.6667, 0.366], ["Si", 0.8333, 0.1667, 0.366], ["C", 0.1667, 0.6667, 0.3527], ["C", 0.3333, 0.0, 0.3527], ["C", 0.1667, 0.1667, 0.3527], ["C", 0.3333, 0.5, 0.3527], ["C", 0.5, 0.8333, 0.3527], ["C", 0.5, 0.3333, 0.3527], ["C", 0.6667, 0.6667, 0.3527], ["C", 0.8333, 0.0, 0.3527], ["C", 0.6667, 0.1667, 0.3527], ["C", 0.8333, 0.5, 0.3527], ["C", 0.0, 0.8333, 0.3527], ["C", 0.0, 0.3333, 0.3527], ["H", 0.1667, 0.6667, 0.3301], ["H", 0.3333, 0.0, 0.3301], ["H", 0.1667, 0.1667, 0.3301], ["H", 0.3333, 0.5, 0.3301], ["H", 0.5, 0.8333, 0.3301], ["H", 0.5, 0.3333, 0.3301], ["H", 0.6667, 0.6667, 0.3301], ["H", 0.8333, 0.0, 0.3301], ["H", 0.6667, 0.1667, 0.3301], ["H", 0.8333, 0.5, 0.3301], ["H", 0.0, 0.8333, 0.3301], ["H", 0.0, 0.3333, 0.3301], ["Si", 0.9949, 0.4984, 0.0002], ["Si", 0.1632, 0.8308, 0.0005], ["Si", 0.9967, 0.9967, 0.0002], ["Si", 0.1609, 0.3321, 0.0003], ["Si", 0.3302, 0.6664, 0.9996], ["Si", 0.3281, 0.163, 0.9993], ["Si", 0.4952, 0.498, 0.0001], ["Si", 0.6628, 0.8332, 0.9993], ["Si", 0.4972, 0.9982, 0.001], ["Si", 0.6637, 0.3322, 0.9993], ["Si", 0.829, 0.6643, 0.9987], ["Si", 0.8299, 0.1647, 0.0013], ["C", 0.1636, 0.6657, 0.013], ["C", 0.3302, 0.9984, 0.0129], ["C", 0.1633, 0.1651, 0.0127], ["C", 0.3291, 0.4983, 0.0132], ["C", 0.4968, 0.8325, 0.0135], ["C", 0.4953, 0.3304, 0.0128], ["C", 0.6626, 0.665, 0.0127], ["C", 0.8315, 0.9985, 0.0131], ["C", 0.6639, 0.1654, 0.0133], ["C", 0.8292, 0.4988, 0.013], ["C", 0.9969, 0.8307, 0.0131], ["C", 0.996, 0.3314, 0.0139], ["Si", 0.1661, 0.6667, 0.053], ["Si", 0.3328, 0.9998, 0.0532], ["Si", 0.1663, 0.1666, 0.053], ["Si", 0.3327, 0.4998, 0.0531], ["Si", 0.4995, 0.833, 0.0531], ["Si", 0.4991, 0.3329, 0.0529], ["Si", 0.6659, 0.6663, 0.0527], ["Si", 0.8331, 0.9996, 0.0531], ["Si", 0.6664, 0.1667, 0.0532], ["Si", 0.8324, 0.4999, 0.0528], ["Si", 0.9992, 0.8324, 0.053], ["Si", 0.9993, 0.3329, 0.0534], ["C", 0.1667, 0.5, 0.0663], ["C", 0.3333, 0.8333, 0.0663], ["C", 0.1667, 1.0, 0.0663], ["C", 0.3333, 0.3333, 0.0663], ["C", 0.5, 0.6667, 0.0663], ["C", 0.5, 0.1667, 0.0663], ["C", 0.6667, 0.5, 0.0663], ["C", 0.8333, 0.8333, 0.0663], ["C", 0.6667, 1.0, 0.0663], ["C", 0.8333, 0.3333, 0.0663], ["C", 0.0, 0.6667, 0.0663], ["C", 0.0, 0.1667, 0.0663], ["Si", 0.1667, 0.5, 0.1063], ["Si", 0.3333, 0.8333, 0.1063], ["Si", 0.1667, 1.0, 0.1063], ["Si", 0.3333, 0.3333, 0.1063], ["Si", 0.5, 0.6667, 0.1063], ["Si", 0.5, 0.1667, 0.1063], ["Si", 0.6667, 0.5, 0.1063], ["Si", 0.8333, 0.8333, 0.1063], ["Si", 0.6667, 1.0, 0.1063], ["Si", 0.8333, 0.3333, 0.1063], ["Si", 0.0, 0.6667, 0.1063], ["Si", 0.0, 0.1667, 0.1063], ["C", 0.1667, 0.6667, 0.1196], ["C", 0.3333, 0.0, 0.1196], ["C", 0.1667, 0.1667, 0.1196], ["C", 0.3333, 0.5, 0.1196], ["C", 0.5, 0.8333, 0.1196], ["C", 0.5, 0.3333, 0.1196], ["C", 0.6667, 0.6667, 0.1196], ["C", 0.8333, 0.0, 0.1196], ["C", 0.6667, 0.1667, 0.1196], ["C", 0.8333, 0.5, 0.1196], ["C", 0.0, 0.8333, 0.1196], ["C", 0.0, 0.3333, 0.1196], ["Si", 0.1667, 0.6667, 0.1595], ["Si", 0.3333, 0.0, 0.1595], ["Si", 0.1667, 0.1667, 0.1595], ["Si", 0.3333, 0.5, 0.1595], ["Si", 0.5, 0.8333, 0.1595], ["Si", 0.5, 0.3333, 0.1595], ["Si", 0.6667, 0.6667, 0.1595], ["Si", 0.8333, 0.0, 0.1595], ["Si", 0.6667, 0.1667, 0.1595], ["Si", 0.8333, 0.5, 0.1595], ["Si", 0.0, 0.8333, 0.1595], ["Si", 0.0, 0.3333, 0.1595], ["C", 1.0, 0.5, 0.1727], ["C", 0.1667, 0.8333, 0.1727], ["C", 0.0, 0.0, 0.1727], ["C", 0.1667, 0.3333, 0.1727], ["C", 0.3333, 0.6667, 0.1727], ["C", 0.3333, 0.1667, 0.1727], ["C", 0.5, 0.5, 0.1727], ["C", 0.6667, 0.8333, 0.1727], ["C", 0.5, 1.0, 0.1727], ["C", 0.6667, 0.3333, 0.1727], ["C", 0.8333, 0.6667, 0.1727], ["C", 0.8333, 0.1667, 0.1727], ["Si", 1.0, 0.5, 0.2127], ["Si", 0.1667, 0.8333, 0.2127], ["Si", 0.0, 0.0, 0.2127], ["Si", 0.1667, 0.3333, 0.2127], ["Si", 0.3333, 0.6667, 0.2127], ["Si", 0.3333, 0.1667, 0.2127], ["Si", 0.5, 0.5, 0.2127], ["Si", 0.6667, 0.8333, 0.2127], ["Si", 0.5, 1.0, 0.2127], ["Si", 0.6667, 0.3333, 0.2127], ["Si", 0.8333, 0.6667, 0.2127], ["Si", 0.8333, 0.1667, 0.2127], ["C", 0.1667, 0.6667, 0.226], ["C", 0.3333, 0.0, 0.226], ["C", 0.1667, 0.1667, 0.226], ["C", 0.3333, 0.5, 0.226], ["C", 0.5, 0.8333, 0.226], ["C", 0.5, 0.3333, 0.226], ["C", 0.6667, 0.6667, 0.226], ["C", 0.8333, 0.0, 0.226], ["C", 0.6667, 0.1667, 0.226], ["C", 0.8333, 0.5, 0.226], ["C", 0.0, 0.8333, 0.226], ["C", 0.0, 0.3333, 0.226], ["H", 0.1667, 0.6667, 0.2486], ["H", 0.3333, 0.0, 0.2486], ["H", 0.1667, 0.1667, 0.2486], ["H", 0.3333, 0.5, 0.2486], ["H", 0.5, 0.8333, 0.2486], ["H", 0.5, 0.3333, 0.2486], ["H", 0.6667, 0.6667, 0.2486], ["H", 0.8333, 0.0, 0.2486], ["H", 0.6667, 0.1667, 0.2486], ["H", 0.8333, 0.5, 0.2486], ["H", 0.0, 0.8333, 0.2486], ["H", 0.0, 0.3333, 0.2486], ["N", 0.9186, 0.7255, 0.8088], ["N", 0.2195, 0.0221, 0.8071], ["Ga", 0.6637, 0.9947, 0.9465], ["N", 0.1337, 0.4527, 0.7722], ["Ga", 0.9913, 0.8204, 0.9467], ["Al", 0.1321, 0.3508, 0.8972], ["O", 0.7614, 0.4374, 0.8835], ["O", 0.1647, 0.3435, 0.6133], ["N", 0.466, 0.7865, 0.8706], ["O", 0.3058, 0.4984, 0.9096], ["Al", 0.2283, 0.0438, 0.6722], ["Ga", 0.902, 0.7988, 0.7728], ["Ga", 0.0063, 0.6902, 0.7222], ["O", 0.365, 0.1872, 0.6139], ["O", 0.651, 0.326, 0.9651], ["Ga", 0.5133, 0.1623, 0.6313], ["O", 0.8645, 0.9307, 0.7928], ["Ga", 0.1514, 0.1648, 0.9453], ["Ga", 0.0819, 0.242, 0.6847], ["Ga", 0.5481, 0.5067, 0.8253], ["N", 0.6048, 0.706, 0.8148], ["Ga", 0.4728, 0.6344, 0.8871], ["O", 0.6609, 0.0457, 0.9117], ["Al", 0.2295, 0.6432, 0.7581], ["Ga", 0.8002, 0.0743, 0.7254], ["Ga", 0.1539, 0.8051, 0.8909], ["O", 0.8576, 0.4809, 0.7692], ["Ga", 0.596, 0.7354, 0.7723], ["N", 0.7073, 0.7172, 0.6713], ["O", 0.2949, 0.5946, 0.8285], ["O", 0.374, 0.3807, 0.8082], ["N", 0.0957, 0.2426, 0.8217], ["Ga", 0.3364, 0.9888, 0.9459], ["Ga", 0.6625, 0.6762, 0.9486], ["O", 0.9893, 0.4833, 0.9664], ["O", 0.8639, 0.5318, 0.6595], ["Ga", 0.1585, 0.6119, 0.8504], ["O", 0.1923, 0.6713, 0.6579], ["Ga", 0.1311, 0.3328, 0.7429], ["O", 0.2458, 0.1397, 0.8644], ["N", 0.2862, 0.1182, 0.7108], ["O", 0.3281, 0.6605, 0.9653], ["O", 0.6597, 0.8432, 0.6141], ["Ga", 0.6717, 0.2962, 0.8513], ["N", 0.1985, 0.1971, 0.6586], ["O", 0.5424, 0.8769, 0.6569], ["Ga", 0.3831, 0.1399, 0.8869], ["Ga", 0.3718, 0.372, 0.6436], ["Al", 0.9236, 0.3543, 0.7696], ["O", 0.3244, 0.6751, 0.6126], ["Ga", 0.4558, 0.1346, 0.7312], ["O", 0.0393, 0.8682, 0.9098], ["Ga", 0.3219, 0.5036, 0.9488], ["Ga", 0.5418, 0.0265, 0.6798], ["Al", 0.7058, 0.0154, 0.634], ["O", 0.0135, 0.4916, 0.6146], ["Ga", 0.2294, 0.4329, 0.8048], ["O", 0.3592, 0.5411, 0.6541], ["Ga", 0.8672, 0.3635, 0.6458], ["N", 0.3825, 0.0192, 0.6594], ["N", 0.043, 0.3803, 0.6645], ["O", 0.8612, 0.6824, 0.614], ["Al", 0.9838, 0.6074, 0.7976], ["N", 0.9524, 0.0562, 0.705], ["O", 0.8298, 0.1671, 0.9656], ["O", 0.4147, 0.0051, 0.7603], ["O", 0.6361, 0.3974, 0.826], ["O", 0.9163, 0.265, 0.7379], ["Ga", 0.5127, 0.9089, 0.7463], ["N", 0.5939, 0.0607, 0.7172], ["O", 0.018, 0.0006, 0.6108], ["O", 0.828, 0.2738, 0.8576], ["N", 0.6626, 0.8389, 0.9633], ["O", 0.0945, 0.1585, 0.7595], ["O", 0.1708, 0.8249, 0.6149], ["O", 0.0046, 0.4992, 0.8237], ["N", 0.8274, 0.6737, 0.9624], ["O", 0.5239, 0.127, 0.8663], ["Ga", 0.1558, 0.5379, 0.6914], ["N", 0.1494, 0.33, 0.9628], ["O", 0.0476, 0.873, 0.6679], ["Ga", 0.0936, 0.0345, 0.7301], ["O", 0.5132, 0.5111, 0.8647], ["O", 0.8716, 0.2303, 0.7978], ["O", 0.5129, 0.0003, 0.6117], ["N", 0.1422, 0.6333, 0.7227], ["N", 0.0096, 0.8425, 0.7405], ["O", 0.4868, 0.3109, 0.9098], ["N", 0.4245, 0.7149, 0.757], ["Al", 0.9671, 0.3115, 0.8326], ["Ga", 0.7146, 0.5491, 0.6784], ["Ga", 0.4744, 0.7723, 0.8303], ["O", 0.9779, 0.3517, 0.9146], ["Ga", 0.8744, 0.8991, 0.6761], ["O", 0.4957, 0.998, 0.9656], ["O", 0.6287, 0.6416, 0.9103], ["O", 0.6723, 0.3235, 0.6142], ["Ga", 0.3825, 0.3309, 0.707], ["N", 0.0984, 0.1733, 0.9089], ["O", 0.8042, 0.5552, 0.7146], ["Al", 0.71, 0.4924, 0.7471], ["O", 0.865, 0.0353, 0.6522], ["O", 0.465, 0.9126, 0.8113], ["N", 0.2344, 0.3882, 0.7094], ["Ga", 0.336, 0.8387, 0.6378], ["Ga", 0.0007, 0.7156, 0.6405], ["Ga", 0.9769, 0.1246, 0.792], ["N", 0.3226, 0.1557, 0.9611], ["Ga", 0.5552, 0.7003, 0.6482], ["Ga", 0.4973, 0.3278, 0.9487], ["Ga", 0.0796, 0.8787, 0.8304], ["Ga", 0.6249, 0.4846, 0.8917], ["Ga", 0.3202, 0.9309, 0.7951], ["O", 0.0107, 0.9957, 0.9649], ["O", 0.1654, 0.8416, 0.9647], ["O", 0.5013, 0.4975, 0.6153], ["Ga", 0.2469, 0.1892, 0.8247], ["O", 0.7028, 0.6412, 0.7625], ["O", 0.8388, 0.1646, 0.6117], ["O", 0.5109, 0.393, 0.675], ["O", 0.6904, 0.1693, 0.6545], ["O", 0.5378, 0.3409, 0.7364], ["Ga", 0.0424, 0.1501, 0.6318], ["N", 0.3364, 0.959, 0.9068], ["O", 0.1822, 0.8042, 0.8515], ["Ga", 0.8056, 0.81, 0.8264], ["O", 0.6997, 0.9324, 0.7525], ["N", 0.9489, 0.9105, 0.8534], ["O", 0.1646, 0.7261, 0.7835], ["O", 0.0685, 0.6065, 0.8874], ["Al", 0.1874, 0.5184, 0.6354], ["Ga", 0.5099, 0.9626, 0.8872], ["Al", 0.9757, 0.3317, 0.9506], ["O", 0.0882, 0.4043, 0.8654], ["Ga", 0.0457, 0.0272, 0.8829], ["Al", 0.9234, 0.4191, 0.8853], ["N", 0.4901, 0.4955, 0.9624]]}, "definitions": "The barrier for holes is the channel's valence edge less the insulator's, and that for electrons is the insulator's conduction edge less the channel's. By our own rule, the glass's valence edge passes over one filled level for every 20 anions, which in oxides usually puts it 0.2 to 0.7 eV under the highest, and with nitrogen can put it further. Its conduction edge passes over up to as many empty levels that are spread over fewer than ten atoms.", "run_times": ["r²SCAN and HSE06 on the channel's crystal (8 atoms): 8 s on 16 vCPUs (Intel Xeon).", "melt, quench and vibrations of the glass with PET-MAD, 6 runs (129 atoms): 1,604 to 1,886 s each on 4 vCPUs (Intel Xeon).", "r²SCAN relaxation of the glass in the DFT code, 6 runs (129 atoms): 150 to 509 s each on 16 vCPUs (Intel Xeon).", "levels of the glass in the DFT code, once with HSE06 and twice with dielectric-dependent PBE0, 6 runs (129 atoms): 658 to 970 s each on 16 vCPUs (Intel Xeon).", "melt and quench of the insulator on the channel with PET-MAD, 10 runs (305 atoms): 667 to 1,533 s each on 16 vCPUs (AMD EPYC, Intel Xeon).", "r²SCAN relaxation of the stack in the DFT code, 10 runs (401 atoms): 176 to 958 s each on 16 vCPUs (Intel Xeon)."]}